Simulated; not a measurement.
{"formula": "C30H48O2", "space_group": "P-1", "property": "orbital make-up of the electronic states", "method": {"name": "r²SCAN+rVV10, with Löwdin's projections of the states", "program": "our DFT code", "known_error": "In our tests on 61 crystals, our DFT code and VASP agreed within 0.05 eV on a centre and 1 point on a share nine times in ten, but another choice of orbitals often changes a share by 10 to 60% of itself, and typically moves a centre by 0.1 eV, or by 0.3 for an early metal's d and 0.7 for a metal's p."}, "notes": ["Our DFT code projects the states on free atoms' orbitals, made orthogonal by Löwdin's method, and our own script averages over energy, so counts and shares are approximate.", "A shell's centre is the mean energy of the middle 80% of its filled states, over all its element's atoms, and its marks are the means around their 10% and 90% points. Its count includes its share of the bonds, so a formally empty shell has one too.", "Energies are from the valence-band top, and states are counted down to −12 eV. A shell may have gaps between its marks, so its centre is a mean and needn't be a level. Weight in a distant band can pull a mark far out, and the centre too.", "The shares of the highest filled and the lowest empty state are means over any states that are degenerate with them. Those within 0.3 eV can differ, since a flatter band nearby can outweigh that state.", "The rest of the states lies in shells that aren't named, such as most elements' outer s, or in no orbital, as between the atoms.", "The remaining notes are on the crystal's structure and ground state.", "In a crystal of molecules, the gap in r²SCAN+rVV10 was typically 35 to 45% narrower than by G₀W₀ in our tests."], "caution": "Some of these results are doubtful; see the notes after them.", "values": {"filled_shells": {"C 2p": {"electrons_per_atom": 3.0, "centre_eV": -4.97, "lower_mark_eV": -9.1, "upper_mark_eV": -2.2}, "H 1s": {"electrons_per_atom": 0.7, "centre_eV": -5.27, "lower_mark_eV": -10.0, "upper_mark_eV": -2.6}, "O 2p": {"electrons_per_atom": 4.3, "centre_eV": -5.06, "lower_mark_eV": -9.3, "upper_mark_eV": -1.6}}, "shares_within_0.3_eV_of_the_valence_band_top_percent": {"C 2p": 80, "O 2p": 17, "H 1s": 2, "the rest": 1}, "shares_within_0.3_eV_of_the_conduction_band_bottom_percent": {"C 2p": 86, "O 2p": 6, "H 1s": 2, "the rest": 5}, "shares_of_the_highest_filled_state_percent": {"C 2p": 79, "O 2p": 18, "H 1s": 2, "the rest": 1}, "shares_of_the_lowest_empty_state_percent": {"C 2p": 87, "O 2p": 5, "H 1s": 3, "the rest": 5}}, "structure": {"cell": {"a": 7.247, "b": 9.117, "c": 10.245, "alpha": 69.09, "beta": 77.16, "gamma": 89.85}, "sites": [["C", "2i", 0.0459, 0.2567, 0.0333], ["C", "2i", 0.0435, 0.1986, 0.5143], ["C", "2i", 0.0659, 0.9498, 0.0321], ["C", "2i", 0.0801, 0.6712, 0.5466], ["C", "2i", 0.0738, 0.7954, 0.0306], ["C", "2i", 0.1775, 0.1602, 0.0976], ["C", "2i", 0.1784, 0.2455, 0.5896], ["C", "2i", 0.1882, 0.0092, 0.0968], ["C", "2i", 0.2166, 0.718, 0.6211], ["C", "2i", 0.3012, 0.1153, 0.6519], ["C", "2i", 0.3342, 0.5854, 0.6874], ["C", "2i", 0.4103, 0.5018, 0.1744], ["C", "2i", 0.4418, 0.9652, 0.2155], ["C", "2i", 0.4377, 0.1657, 0.7246], ["C", "2i", 0.4699, 0.6312, 0.7633], ["H", "2i", 0.0108, 0.4339, 0.3771], ["H", "2i", 0.0467, 0.9073, 0.41], ["H", "2i", 0.0401, 0.3749, 0.0352], ["H", "2i", 0.0963, 0.28, 0.6762], ["H", "2i", 0.1247, 0.1644, 0.427], ["H", "2i", 0.1363, 0.7576, 0.7047], ["H", "2i", 0.1599, 0.6363, 0.4594], ["H", "2i", 0.174, 0.7203, 0.0804], ["H", "2i", 0.2099, 0.011, 0.7291], ["H", "2i", 0.2698, 0.2056, 0.1465], ["H", "2i", 0.2391, 0.4827, 0.7639], ["H", "2i", 0.2699, 0.3507, 0.5139], ["H", "2i", 0.3116, 0.8203, 0.5441], ["H", "2i", 0.3115, 0.4672, 0.1218], ["H", "2i", 0.3271, 0.5388, 0.2585], ["H", "2i", 0.3581, 0.2008, 0.8112], ["H", "2i", 0.3618, 0.0026, 0.301], ["H", "2i", 0.3817, 0.079, 0.5657], ["H", "2i", 0.3882, 0.6676, 0.8488], ["H", "2i", 0.4154, 0.5462, 0.6036], ["H", "2i", 0.4372, 0.2649, 0.3133], ["H", "2i", 0.4695, 0.7312, 0.3528], ["H", "2i", 0.4703, 0.9321, 0.868], ["H", "2i", 0.4998, 0.6054, 0.0948], ["O", "2i", 0.3111, 0.9084, 0.1544]], "relaxed_in": "r²SCAN+rVV10", "starting_structure": "a measured one from the Crystallography Open Database"}, "ground_state": {"method": "r²SCAN+rVV10", "program": "our DFT code", "energy_above_hull_meV_per_atom": 81, "magnetic_order": "none"}, "notes_on_the_results": {"notes": ["What a shell has below the lowest energy that is counted, as in the 2s bands of N, O and F, is left out, so its count can be short. That limit may run through a band here, so the marks and centres of H 1s may depend on it.", "The remaining notes are on the crystal's structure and ground state.", "Its volume ends 9% smaller than in the measured structure from which it began. The calculation leaves out thermal and zero-point expansion."]}, "run_times": {"this_property": ["Our DFT code, r²SCAN+rVV10 single point with density of states (80 atoms, 36 k-points, 336-point k-mesh for the density of states): 1.9 min on 16 vCPUs (AMD EPYC)."]}}